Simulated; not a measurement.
{"formula": "MgFe4Al8", "space_group": "I4/mmm", "property": "Bader charges", "method": {"name": "r²SCAN, with Bader's analysis of the density", "program": "our DFT code", "known_error": "In our tests on over 100 crystals, our DFT code's and VASP's mean charges of an element differed by 0.01 e in the median, and by about 0.3 e at most, in perchlorates, where our DFT code's match a calculation with all the electrons."}, "notes": ["Sites are numbered by element in the order of the structure's list, and are given only where an element's atoms differ by 0.05 e or more.", "A Bader charge is not an oxidation state: in a salt it's usually smaller, and in an alloy it also counts how the atoms share the space.", "Our own script averages the atoms' charges, and gives any maximum of the density on a bond between two like atoms of a non-metal or metalloid to those atoms.", "Electrons between the atoms, as in an electride, count as an atom's unless the density has a maximum there.", "The remaining notes are on the crystal's structure and ground state.", "r²SCAN puts the magnetic metals Cr, Fe and Co too low in energy beside many of their compounds, so one that has been made can seem unstable, most of all where that element is among its competing phases.", "r²SCAN can give a metal moments that are too large, or that the real one lacks, and can choose the wrong order."], "values": {"mean_charges_e": {"Mg": 1.63, "Fe": -2.23, "Al": 0.91}, "charges_of_unlike_sites_e": {"Al1": 0.79, "Al2": 1.03}, "mean_basin_volumes_Å3": {"Mg": 6.1, "Fe": 21.9, "Al": 11.6}}, "structure": {"cell": {"a": 8.606, "c": 5.028}, "sites": [["Mg", "2a", 0, 0, 0], ["Fe", "8f", 0.25, 0.25, 0.25], ["Al", "8i", 0.3333, 0, 0], ["Al", "8j", 0.2766, 0.5, 0]], "relaxed_in": "r²SCAN", "starting_structure": "a calculated one from the Alexandria database"}, "ground_state": {"method": "r²SCAN", "program": "our DFT code", "energy_above_hull_meV_per_atom": 15, "magnetic_order": "ferromagnetic"}, "run_times": {"this_property": ["Our DFT code, r²SCAN single point with Bader charges (13 atoms, 640 k-points, spin-polarised): 31 s on 16 vCPUs (AMD EPYC)."]}}